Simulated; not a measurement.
{"formula": "Ba4La2Cu2O9", "space_group": "P-4n2", "property": "magnetic ground state among collinear orders", "method": {"name": "r²SCAN+U (U = 3 eV on Cu)", "program": "dft", "known_error": "It can choose the wrong order, or give one to a crystal that really has none, and on three antiferromagnets of divalent Cu in our tests, r²SCAN with a U made the strongest coupling 1.3 to 1.9 times the measured one. Its competing phases and elements may have used any of our builds. Put on one zero, their energies agreed within 0.13 meV per atom in nine of ten, but about one magnetic run in fifty ended in another state."}, "notes": ["The moments are spins alone, and a site's is that within a sphere whose radius is about 0.4 of its atom's shortest bond.", "A label such as O4 counts that element's sites, in the structure's order.", "In our tests on ten oxides and oxychlorides of divalent Cu, the gap in r²SCAN with a U missed measured ones by 0.4 eV on average, and was from 1.0 too narrow to 0.4 too wide."], "caution": "Some of these results are doubtful; see the notes after them.", "values": {"magnetic_order": "antiferromagnetic", "kind_of_order_is_decided_in_this_method": true, "net_moment_μB_per_formula_unit": 0.0, "site_moments_μB": {"Cu": [0.58, -0.58], "O4": [0.08, -0.08]}, "list_of_orders": [{"order": "the ground state's order (spins opposed in all of the Cu–Cu pairs at 3.70 Å, all at 3.90 Å and half at 7.19 Å)", "energy_meV_per_magnetic_atom": -102}, {"order": "spins opposed in none of the Cu–Cu pairs at 3.70 Å, all at 3.90 Å and half at 7.19 Å", "energy_meV_per_magnetic_atom": -102}, {"order": "spins opposed in all of the Cu–Cu pairs at 3.70 Å, none at 3.90 Å and half at 7.19 Å", "energy_meV_per_magnetic_atom": -0.5}, {"order": "spins opposed in half of the Cu–Cu pairs at 3.70 Å, none at 3.90 Å and half at 7.19 Å", "energy_meV_per_magnetic_atom": -0.2}, {"order": "parallel spins", "energy_meV_per_magnetic_atom": 0}]}, "structure": {"cell": {"a": 12.037, "c": 3.909}, "sites": [["Ba", "8i", 0.1108, 0.1703, 0.7576], ["La", "4f", 0.3877, 0.1123, 0.25], ["Cu", "4f", 0.1061, 0.3939, 0.25], ["O", "2a", 0, 0, 0], ["O", "4f", 0.2515, 0.2485, 0.25], ["O", "4g", 0.405, 0.905, 0.25], ["O", "8i", 0.022, 0.7138, 0.2508]], "relaxed_in": "r²SCAN+U (U = 3 eV on Cu)", "starting_structure": "a guess, made by putting other elements into another crystal's structure, and relaxing or resizing it with learned potentials"}, "ground_state": {"method": "r²SCAN+U", "program": "dft", "energy_above_hull_meV_per_atom": 0}, "notes_on_the_results": {"notes": ["By their coarse meshes of k-points, the list's energies can be several meV off.", "Spins are opposed in all of the Cu–Cu pairs at 3.61 Å and in all at 3.91 Å. The pairs that O bridges at over 140° are Cu–O–Cu at 3.91 Å (169°), all opposed.", "This is the lowest state found from ten collinear starts. The list's distances and energies, per Cu, are from rougher runs with fewer k-points, on the structure relaxed from parallel spins. With the two compared states relaxed and with the full k-points, this state lies 116 meV per Cu below parallel spins. The list leaves out further states, from +0.1 up.", "The electrons with a U may settle in several states, and this is the lowest that a search found in this cell."]}}